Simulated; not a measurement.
{"formula": "Ca2YSbO6", "space_group": "Pc", "property": "electronic permittivity and Born charges", "method": {"name": "HSE06 perturbation theory, with the ions held, on the structure from r²SCAN", "program": "dft", "known_error": "In our tests of HSE06 on 19 crystals without moments, the electronic permittivity was typically 2% from the measured one, and at worst 35% too low."}, "notes": ["The indices and the reflectance, at normal incidence, hold well below the gap and above the vibrations, and the polarisability is by Clausius and Mossotti's relation. A single permittivity is a mean over directions, and the single index and the reflectance follow from the mean electronic permittivity. The principal indices are listed lowest first, and the birefringence is their spread.", "Tensors have x along a and y in the plane of a and b, and a Born tensor is that of the atom at its site's listed position, with a row for each direction of the field. An element's sites are numbered in the structure's order.", "The structure's stability wasn't tested in HSE06.", "The values leave out spin–orbit coupling.", "The remaining notes are on the crystal's structure and ground state.", "The gap in r²SCAN is typically 20 to 30% too narrow, by our tests."], "structure": {"cell": {"a": 5.541, "b": 5.836, "c": 9.735, "beta": 124.14}, "sites": [["Ca", "2a", 0, 0.198, 0], ["Ca", "2a", 0.2304, 0.245, 0.7466], ["Y", "2a", 0.4531, 0.3133, 0.4886], ["Sb", "2a", 0.7325, 0.2456, 0.2478], ["O", "2a", 0.0873, 0.0751, 0.3083], ["O", "2a", 0.393, 0.4288, 0.1975], ["O", "2a", 0.5012, 0.046, 0.6716], ["O", "2a", 0.6217, 0.318, 0.0194], ["O", "2a", 0.8208, 0.1857, 0.4749], ["O", "2a", 0.9948, 0.4793, 0.8285]], "relaxed_in": "r²SCAN", "starting_structure": "a guess, made by putting other elements into another crystal's structure, and relaxing or resizing it with learned potentials"}, "values": {"electronic_permittivity": 3.52, "refractive_index": 1.88, "principal_refractive_indices": [1.856, 1.885, 1.888], "birefringence": 0.032, "reflectance_below_the_gap": 0.093, "electronic_polarisability_Å3_per_formula_unit": 14.2, "electronic_permittivity_tensor": [[3.56, 0, 0.02], [0, 3.55, 0], [0.02, 0, 3.45]], "born_charges_e": [{"site": "Ca1", "mean": 2.42, "tensor": [[2.48, 0.12, 0.04], [0.08, 2.48, 0.06], [-0.03, 0.12, 2.29]]}, {"site": "Ca2", "mean": 2.5, "tensor": [[2.45, 0.18, -0.18], [-0.01, 2.64, 0.07], [0.1, 0.16, 2.42]]}, {"site": "Y", "mean": 3.7, "tensor": [[3.81, 0.1, 0.17], [0.2, 3.84, -0.02], [-0.01, 0.21, 3.46]]}, {"site": "Sb", "mean": 4.53, "tensor": [[4.58, 0.14, 0.05], [0.21, 4.51, -0.04], [0.1, 0.08, 4.5]]}, {"site": "O1", "mean": -2.2, "tensor": [[-2.41, 0.2, -0.27], [0.22, -2.26, -0.15], [-0.29, -0.16, -1.92]]}, {"site": "O2", "mean": -2.16, "tensor": [[-2.33, 0.29, 0.08], [0.27, -2.17, 0.14], [0.06, 0.11, -1.99]]}, {"site": "O3", "mean": -2.24, "tensor": [[-1.94, 0.22, -0.04], [0.27, -2.79, 0.58], [-0.01, 0.55, -1.99]]}, {"site": "O4", "mean": -2.18, "tensor": [[-1.95, 0.24, 0.14], [0.25, -2.1, 0.26], [0.13, 0.25, -2.47]]}, {"site": "O5", "mean": -2.21, "tensor": [[-2.47, 0.28, 0.32], [0.3, -1.76, 0.11], [0.26, 0.07, -2.4]]}, {"site": "O6", "mean": -2.17, "tensor": [[-2.22, 0.21, -0.32], [0.21, -2.39, 0.13], [-0.3, 0.15, -1.91]]}]}, "ground_state": {"method": "r²SCAN", "program": "dft", "energy_above_hull_meV_per_atom": 13, "magnetic_order": "none"}, "notes_on_the_results": {"notes": ["The remaining notes are on the crystal's structure and ground state.", "The crystal lies 13 meV per atom above another structure of this formula, one from our own calculations in space group P2_1/c."]}, "run_times": {"this_property": ["HSE06 single point (20 atoms, 12 k-points): 25 s on 16 vCPUs (Intel Xeon).", "HSE06 DFPT permittivity and Born charges with their ground state (20 atoms, 12 k-points, further k-points of its own for the field's response): 96 s on 16 vCPUs (Intel Xeon).", "Together these used 32 vCPU-minutes."]}}